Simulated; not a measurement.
{"formula": "BaSrS2", "space_group": "R-3m", "property": "lattice thermal conductivity", "of": {"temperature_K": 300}, "method": {"name": "the phonons' Boltzmann equation with three-phonon, four-phonon and isotope scattering, and wave-like tunnelling between branches, on forces from r²SCAN+rVV10", "program": "The DFT code, phono3py 4.13 and FourPhonon 1.3, with our own scripts for the force constants", "known_error": "In our test of r²SCAN near 300 K on 44 crystals that are bonded in three dimensions, it lay typically 13% above single crystals' measured values and 50% above polycrystals', and one in ten was off by a factor of 2."}, "notes": ["Ba and Sr are ordered here on sites with like surroundings, over which a real sample may mix them at random. The conductivity is the ordered model's. Scattering by disorder is left out, so the disordered alloy's may be several times lower, above all where it mixes unlike masses.", "The conductivity is a mean over directions, for the perfect lattice as it is at 0 K, whether or not that survives to this temperature.", "The force constants were fitted to the forces in 108 randomly displaced supercells, with Born charges found by perturbation theory with r²SCAN.", "The strongest bonds set the cubic forces' share, which says little of a loosely held atom.", "The carriers' medians are weighted by the heat that each mode carries, and that of the free path needn't be the product of the other two. These medians follow whichever modes still carry the heat, so more scattering can raise them.", "Branches are counted from the lowest at each wavevector.", "The phonons' mesh has 3,249 wavevectors, and a listed mode's share of the heat is that of all its equivalent wavevectors together. The modes nearest Γ also stand for the longer waves that the mesh misses, so their shares, and those of the lowest frequencies, depend on the mesh.", "Tunnelling between branches is in the conductivity, and is left out of the shares of the heat and of the medians.", "The grains' walls are taken to scatter every phonon. The values by axis within one grain include tunnelling.", "Wavevectors q are in the reciprocal axes of the conventional cell.", "The remaining notes are on the crystal's structure and ground state.", "The gap in r²SCAN+rVV10 is typically 20 to 30% too narrow, by our tests."], "structure": {"cell": {"a": 4.382, "c": 21.543}, "sites": [["Ba", "3a", 0, 0, 0], ["Sr", "3b", 0, 0, 0.5], ["S", "6c", 0, 0, 0.2453]], "relaxed_in": "r²SCAN+rVV10", "starting_structure": "a calculated one from the Alexandria database"}, "values": {"conductivity_W_per_m_K": 6.0, "conductivity_by_axis_W_per_m_K": {"a": 6.0, "b": 6.0, "c": 6.2}, "isotopically_pure_conductivity_W_per_m_K": 6.1, "conductivity_in_100_nm_grains_W_per_m_K": 3.6, "conductivity_by_axis_within_one_100_nm_grain_W_per_m_K": {"a": 3.8, "b": 3.8, "c": 3.3}, "frequency_below_which_heat_is_carried_in_100_nm_grains_cm-1": {"50%": 70, "90%": 138}, "percent_of_heat_by_the_lowest_three_branches_in_100_nm_grains": 69, "lattice_thermal_diffusivity_mm2_per_s": 4.6, "isochoric_heat_capacity_MJ_per_m3_K": 1.32, "heat_carriers": {"median_free_path_nm": 43, "median_speed_km_per_s": 2.2, "median_lifetime_ps": 19, "percent_of_heat_capacity_that_carries_half_the_heat": 1.6}, "frequency_below_which_heat_is_carried_cm-1": {"50%": 49, "90%": 123}, "percent_of_heat_by_frequency_cm-1": {"0 to 20": 14, "20 to 40": 27, "40 to 60": 17, "60 to 80": 17, "80 to 100": 7, "100 to 120": 6, "120 to 140": 5, "140 to 160": 1, "over 160": 4}, "percent_of_heat_by_branch": {"1": 38, "2": 21, "3": 21, "4": 4, "5": 6, "6": 5, "7 to 12": 4}, "modes_that_carry_the_most_heat": [{"branch": 1, "at": "q = (1/19, 1/19, 0)", "equivalent_wavevectors": 6, "frequency_cm-1": 19, "speed_km_per_s": 2.3, "lifetime_ps": 410, "percent_of_heat": 3.1}, {"branch": 3, "at": "q = (0, 0, 1/3)", "equivalent_wavevectors": 2, "frequency_cm-1": 23, "speed_km_per_s": 4.5, "lifetime_ps": 200, "percent_of_heat": 3.0}, {"branch": 1, "at": "q = (0, 1/19, 1/3)", "equivalent_wavevectors": 6, "frequency_cm-1": 17, "speed_km_per_s": 2.5, "lifetime_ps": 280, "percent_of_heat": 3.0}, {"branch": 3, "at": "q = (1/19, 0, 0)", "equivalent_wavevectors": 6, "frequency_cm-1": 22, "speed_km_per_s": 4.9, "lifetime_ps": 65, "percent_of_heat": 2.7}, {"branch": 1, "at": "q = (1/19, 0, 1/3)", "equivalent_wavevectors": 6, "frequency_cm-1": 17, "speed_km_per_s": 2.4, "lifetime_ps": 260, "percent_of_heat": 2.6}, {"branch": 2, "at": "q = (1/19, 0, 1/3)", "equivalent_wavevectors": 6, "frequency_cm-1": 17, "speed_km_per_s": 2.6, "lifetime_ps": 200, "percent_of_heat": 2.4}, {"branch": 1, "at": "q = (1/19, 1/19, 2/3)", "equivalent_wavevectors": 12, "frequency_cm-1": 30, "speed_km_per_s": 2.2, "lifetime_ps": 170, "percent_of_heat": 2.1}, {"branch": 3, "at": "q = (0, 1/19, 1/3)", "equivalent_wavevectors": 6, "frequency_cm-1": 32, "speed_km_per_s": 4.5, "lifetime_ps": 43, "percent_of_heat": 1.6}], "heat_capacity_weighted_anharmonic_linewidth_percent_of_frequency": 1.6, "cubic_forces_at_classical_thermal_displacements_percent_of_harmonic": 19, "four_phonon_percent_of_heat_carrying_phonons_scattering": 7, "tunnelling_percent_of_conductivity": 1}, "ground_state": {"method": "r²SCAN+rVV10", "program": "dft", "energy_above_hull_meV_per_atom": 13, "magnetic_order": "none"}, "notes_on_the_results": {"notes": ["The conductivity would be 8% higher without four-phonon scattering, and unchanged in the relaxation-time approximation.", "Our own correction for the longest sound waves, which phono3py's mesh samples poorly, gives 9% of the conductivity.", "By the fitted force constants, the lowest optical mode at Γ is 90 cm⁻¹, moving the atoms mostly perpendicular to c, with 52% of its kinetic energy on Sr and 46% on Ba; and the lowest mode of the waves that double the cell, at q = (0, 0, 3/2), is 59 cm⁻¹, moving the atoms mostly perpendicular to c, with 92% of its kinetic energy on Ba. A mode can be low because its atoms are heavy, so these shares needn't show which atom is held most loosely.", "A separate calculation of its harmonic spectrum, by frozen waves, found no imaginary mode at its own wavevectors."]}, "run_times": {"this_property": ["Drawing of randomly displaced supercells: 1 s on 4 vCPUs (AMD EPYC).", "r²SCAN+rVV10 single point, 80 runs: from 6 s (20 atoms, 16 k-points) to 15 s (32 atoms, 18 k-points) on 16 vCPUs (AMD EPYC), summing to 12 min.", "r²SCAN+rVV10 single point, 32 runs: from 8 s (16 atoms, 2×2×2 k-mesh) to 18 s (24 atoms, 2×2×2 k-mesh) on 4 vCPUs (AMD EPYC), summing to 7.6 min.", "r²SCAN DFPT permittivity and Born charges with their ground state (4 atoms, 108 k-points, further k-points of its own for the field's response): 11 s on 4 vCPUs (Intel Xeon).", "phono3py and FourPhonon, phonon Boltzmann transport with three-phonon scattering and randomly sampled four-phonon processes, after a fit of force constants to given forces (4 atoms, 3,249 three-phonon q-points): 2.4 min on 16 vCPUs (Intel Xeon).", "Together these used 4.4 vCPU-hours."]}}